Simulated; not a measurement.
{"material": "ZrZn₂ on Si(001)", "family": "metallic compounds on silicon and germanium", "design": {"semiconductor": "Si", "face": "(001)", "contact": "ZrZn2"}, "name": "ZrZn₂ on Si(001)", "semiconductor": "Si", "semiconductor_face": "(001)", "contact": "ZrZn2", "contact_structure": "relaxed from COD 1540924", "contact_space_group": "Fd-3m", "spin": "none, so any magnetic order is left out", "terminating_element": null, "segregated_element": null, "method": "Periodic cells of alternating semiconductor and contact, each with two interfaces and its own orientation of the contact, which takes the strain. The learned potential PET-MAD chose each cell's endings and arrangement. Our DFT code then relaxed all but the semiconductor's middle in r²SCAN (PAW, 480 eV). A barrier joins r²SCAN's Fermi level to the bulk's HSE06 band edges through the electrostatic potential in that middle, with spin–orbit coupling in the valence edge. It and the interface energy are means of the cell's two interfaces. The interface energy is against the bulk semiconductor and the strained contact, whose strain energy is the learned potential's, at the chemical potentials given, which are in the middle of any range that is left free, and against the pure element for any added atoms. That with no reservoir has each cell at the potentials that favour it least, of those that the two crystals allow. A relaxation has settled once its forces are under 0.12 eV/Å and the next step promises under 0.03 eV, or once they are under 0.35 eV/Å and two steps have gained under 0.03 eV.", "check_against_measurements": {"summary": "This method failed its comparison with measurements on such contacts. Against published barriers of 12 compound contacts on Si and Ge, half of them sputtered nitrides and most with one reading, it was 0.30 eV off (root mean square). The difference between two contacts was 0.36 eV off, which is worse than the 0.26 eV of predicting none, and had the right sign in only 7 of 18 pairs that differ by 0.2 eV or more. Three of the nitrides, including the worst miss, had an amorphous layer at the interface, which the calculation lacks, but it fails without them too. SiGe and interface energies are unchecked. So these values are this method's, and aren't known to be a real contact's.", "properties": {}}, "notes": ["every interface is clean and at 0 K; the search lets the outer 3 to 4 Å of each crystal mix, which for a reactive metal can take up most or all of the contact, as that may be only 11 Å thick", "the search is short and can miss the lowest arrangement, and the barriers have no image lowering or band bending", "the k-mesh is shifted to leave out the zone's centre, so states at a band's very edge aren't sampled; a negative barrier means that the Fermi level lies in the band, and its size is rough", "VASP supplied the band edges' small steps from the k-mesh to the true extrema, and the spin–orbit shift"], "caution": "Some of these results are doubtful; see the notes after them.", "electron_barrier_eV": 0.28, "hole_barrier_eV": 0.83, "hse06_band_gap_eV": 1.12, "interface_energy_J_per_m2": 0.17, "interface_energy_with_no_reservoir_J_per_m2": 0.55, "values_are": "means over the cells", "cells_without_a_result": 0, "barrier_standard_error_eV": 0.14, "barrier_standard_error_is": "from these cells' scatter", "chemical_potentials_against_the_elements_eV": {"Si": 0.0, "Zr": -0.5, "Zn": -0.25}, "cells": [{"contact_face": "(111)", "contact_strains_percent": [4.8, 0.8], "area_angstrom2": 74.0, "formula": "Si83Zn36Zr24", "electron_barrier_eV": 0.4, "hole_barrier_eV": 0.72, "interface_energy_J_per_m2": 0.18, "rough_electron_barriers_at_the_semiconductors_upper_and_lower_faces_from_the_field_in_its_middle_eV": [0.33, 0.47], "depth_of_the_deepest_atom_whose_bonding_differs_from_the_bulks_angstrom": 4.1, "k_mesh": [6, 2, 1], "largest_force_eV_per_angstrom": 0.074, "relaxation_settled": true, "thickest_mixed_layer_angstrom": 1.2, "contact_atoms": 60, "contact_atoms_over_3.6_angstrom_from_the_semiconductors": 34, "structure_from_the_learned_potential": {"lattice_angstrom": [[3.846, 3.846, 0.0], [-11.539, 7.693, 0.0], [4.953, -2.772, 35.65]], "species": ["Zr", "Zr", "Zr", "Zn", "Zn", "Zn", "Zn", "Zn", "Zn", "Zn", "Zn", "Zn", "Si", "Si", "Zr", "Si", "Si", "Zr", "Zr", "Zr", "Si", "Zr", "Si", "Si", "Si", "Si", "Si", "Si", "Si", "Si", "Si", "Si", "Si", "Si", "Si", "Si", "Si", "Si", "Si", "Si", "Si", "Si", "Si", "Si", "Si", "Si", "Si", "Si", "Si", "Si", "Si", "Si", "Si", "Si", "Si", "Si", "Si", "Si", "Si", "Si", "Si", "Si", "Si", "Si", "Si", "Si", "Si", "Si", "Si", "Si", "Si", "Si", "Si", "Si", "Si", "Si", "Si", "Si", "Si", "Si", "Si", "Si", "Si", "Si", "Si", "Si", "Si", "Si", "Si", "Si", "Si", "Si", "Si", "Zr", "Si", "Si", "Si", "Si", "Si", "Si", "Si", "Zr", "Zr", "Zr", "Zn", "Zn", "Zn", "Zr", "Zr", "Zr", "Zn", "Zn", "Zn", "Zn", "Zn", "Zn", "Zn", "Zn", "Zn", "Zr", "Zr", "Zr", "Zn", "Zn", "Zn", "Zr", "Zr", "Zr", "Zn", "Zn", "Zn", "Zn", "Zn", "Zn", "Zn", "Zn", "Zn", "Zr", "Zr", "Zr", "Zn", "Zn", "Zn"], "cartesian_positions_angstrom": [[-5.338, 3.673, -14.332], [-0.283, 2.448, -14.11], [-6.643, 8.741, -14.052], [-3.903, 8.057, -12.902], [-2.902, 3.049, -12.888], [-0.926, 5.056, -12.884], [1.602, 4.362, -12.85], [-8.687, 6.749, -12.826], [-5.858, 6.167, -12.809], [-11.113, 7.693, -12.84], [-9.13, 9.414, -12.811], [-3.427, 5.581, -12.652], [-7.093, 9.69, -11.334], [0.484, 2.014, -11.361], [-5.353, 3.639, -11.024], [0.484, 5.515, -10.771], [-7.159, 5.868, -10.673], [-5.312, 7.891, -10.453], [-1.498, 3.638, -10.375], [-9.058, 7.902, -10.22], [-3.477, 5.663, -10.144], [2.589, 3.781, -10.153], [-6.82, 9.662, -8.95], [0.768, 1.958, -8.955], [-5.49, 5.682, -8.844], [-1.125, 5.818, -8.67], [-2.553, 1.906, -8.465], [-9.735, 7.706, -7.595], [-5.798, 7.745, -7.595], [1.871, 3.718, -7.456], [-1.878, 7.68, -7.44], [-1.888, 3.91, -7.437], [3.818, 3.84, -6.123], [-3.877, 7.701, -6.165], [-7.745, 7.679, -6.192], [-0.002, 3.822, -6.075], [-3.819, 3.885, -6.094], [0.0, 1.923, -4.76], [-7.693, 5.77, -4.76], [-7.693, 9.616, -4.76], [0.0, 5.77, -4.76], [-3.846, 5.77, -4.76], [-5.77, 9.616, -3.4], [-1.923, 5.77, -3.4], [-5.77, 5.77, -3.4], [1.923, 1.923, -3.4], [-1.923, 1.923, -3.4], [-9.616, 7.693, -2.04], [-1.923, 7.693, -2.04], [-5.77, 7.693, -2.04], [1.923, 3.846, -2.04], [-1.923, 3.846, -2.04], [-3.846, 7.693, -0.68], [0.0, 3.846, -0.68], [-3.846, 3.846, -0.68], [-7.693, 7.693, -0.68], [3.846, 3.846, -0.68], [-7.693, 5.77, 0.68], [0.0, 5.77, 0.68], [-3.846, 5.77, 0.68], [-7.693, 9.616, 0.68], [0.0, 1.923, 0.68], [-1.923, 5.77, 2.04], [1.923, 1.923, 2.04], [-1.923, 1.923, 2.04], [-5.77, 5.77, 2.04], [-5.77, 9.616, 2.04], [-1.923, 7.693, 3.4], [1.923, 3.846, 3.4], [-1.923, 3.846, 3.4], [-5.77, 7.693, 3.4], [-9.616, 7.693, 3.4], [0.0, 3.846, 4.76], [-7.693, 7.693, 4.76], [3.846, 3.846, 4.76], [-3.846, 3.846, 4.76], [-3.846, 7.693, 4.76], [-0.017, 5.758, 6.108], [-7.727, 9.619, 6.069], [0.018, 1.952, 6.111], [-3.883, 5.767, 6.191], [-7.657, 5.751, 6.137], [-5.811, 9.588, 7.4], [-1.918, 1.939, 7.418], [1.951, 2.17, 7.471], [-1.907, 5.828, 7.511], [-5.838, 5.69, 7.684], [-9.543, 7.81, 8.527], [-2.035, 3.846, 8.727], [-5.401, 7.76, 8.954], [2.238, 4.077, 9.024], [-1.956, 7.558, 9.145], [-7.548, 6.926, 9.353], [-7.402, 9.842, 9.904], [-3.703, 3.985, 10.43], [0.863, 5.343, 10.699], [-3.944, 6.932, 10.657], [-0.934, 3.432, 10.717], [1.487, 2.641, 10.859], [-9.409, 7.972, 10.909], [-4.711, 9.308, 10.93], [-1.622, 6.008, 11.753], [-0.504, 0.866, 11.829], [-6.743, 7.379, 11.906], [-4.742, 5.185, 12.459], [-6.192, 10.234, 12.646], [0.489, 3.92, 12.736], [-2.556, 3.054, 12.961], [-3.761, 8.156, 13.103], [-8.967, 9.444, 13.145], [-3.168, 5.587, 14.546], [-5.084, 3.663, 14.57], [-5.728, 6.24, 14.597], [-8.307, 6.873, 14.62], [-0.64, 4.975, 14.654], [-10.88, 7.544, 14.67], [-0.002, 2.388, 14.658], [-6.374, 8.778, 14.674], [1.965, 4.344, 14.682], [-8.944, 9.44, 16.217], [-3.804, 8.155, 16.207], [-2.551, 3.046, 16.176], [-6.812, 7.281, 16.723], [-1.706, 6.038, 16.706], [-0.412, 0.912, 16.722], [-5.954, 10.294, 17.213], [-4.671, 5.17, 17.192], [0.437, 3.908, 17.219], [-7.222, 5.804, 18.811], [-2.121, 4.542, 18.804], [3.01, 3.254, 18.753], [-7.87, 8.361, 18.806], [-2.738, 7.086, 18.823], [-1.491, 1.981, 18.766], [-5.313, 7.716, 18.801], [-0.201, 6.459, 18.813], [1.088, 1.333, 18.751], [-5.956, 10.281, 20.299], [-4.668, 5.164, 20.351], [0.446, 3.895, 20.324], [-3.833, 8.163, 20.856], [-2.514, 3.056, 20.853], [-8.994, 9.482, 20.799]]}, "structure_relaxed_in_r2scan": {"lattice_angstrom": [[3.846, 3.846, 0.0], [-11.539, 7.693, 0.0], [4.946, -2.759, 35.651]], "species": ["Zr", "Zr", "Zr", "Zn", "Zn", "Zn", "Zn", "Zn", "Zn", "Zn", "Zn", "Zn", "Si", "Si", "Zr", "Si", "Si", "Zr", "Zr", "Zr", "Si", "Zr", "Si", "Si", "Si", "Si", "Si", "Si", "Si", "Si", "Si", "Si", "Si", "Si", "Si", "Si", "Si", "Si", "Si", "Si", "Si", "Si", "Si", "Si", "Si", "Si", "Si", "Si", "Si", "Si", "Si", "Si", "Si", "Si", "Si", "Si", "Si", "Si", "Si", "Si", "Si", "Si", "Si", "Si", "Si", "Si", "Si", "Si", "Si", "Si", "Si", "Si", "Si", "Si", "Si", "Si", "Si", "Si", "Si", "Si", "Si", "Si", "Si", "Si", "Si", "Si", "Si", "Si", "Si", "Si", "Si", "Si", "Si", "Zr", "Si", "Si", "Si", "Si", "Si", "Si", "Si", "Zr", "Zr", "Zr", "Zn", "Zn", "Zn", "Zr", "Zr", "Zr", "Zn", "Zn", "Zn", "Zn", "Zn", "Zn", "Zn", "Zn", "Zn", "Zr", "Zr", "Zr", "Zn", "Zn", "Zn", "Zr", "Zr", "Zr", "Zn", "Zn", "Zn", "Zn", "Zn", "Zn", "Zn", "Zn", "Zn", "Zr", "Zr", "Zr", "Zn", "Zn", "Zn"], "cartesian_positions_angstrom": [[-5.346, 3.667, -14.334], [-0.308, 2.443, -14.082], [-6.609, 8.745, -14.008], [-3.892, 8.062, -12.855], [-2.928, 3.06, -12.867], [-0.942, 5.075, -12.872], [1.579, 4.312, -12.799], [-8.665, 6.783, -12.828], [-5.849, 6.149, -12.783], [-11.094, 7.709, -12.823], [-9.085, 9.409, -12.773], [-3.427, 5.582, -12.621], [-7.023, 9.712, -11.312], [0.544, 2.063, -11.376], [-5.376, 3.62, -10.967], [0.499, 5.525, -10.797], [-7.221, 5.866, -10.717], [-5.327, 7.82, -10.39], [-1.495, 3.651, -10.368], [-9.084, 7.937, -10.183], [-3.506, 5.642, -10.125], [2.617, 3.824, -10.148], [-6.909, 9.659, -8.944], [0.65, 2.007, -9.011], [-5.565, 5.658, -8.838], [-1.126, 5.81, -8.651], [-2.6, 1.908, -8.454], [-9.722, 7.67, -7.603], [-5.833, 7.761, -7.593], [1.904, 3.721, -7.484], [-1.903, 7.667, -7.425], [-1.877, 3.9, -7.434], [3.834, 3.85, -6.124], [-3.91, 7.698, -6.16], [-7.755, 7.666, -6.181], [0.024, 3.82, -6.087], [-3.823, 3.888, -6.095], [0.0, 1.923, -4.76], [-7.693, 5.77, -4.76], [-7.693, 9.616, -4.76], [0.0, 5.77, -4.76], [-3.846, 5.77, -4.76], [-5.77, 9.616, -3.4], [-1.923, 5.77, -3.4], [-5.77, 5.77, -3.4], [1.923, 1.923, -3.4], [-1.923, 1.923, -3.4], [-9.616, 7.693, -2.04], [-1.923, 7.693, -2.04], [-5.77, 7.693, -2.04], [1.923, 3.846, -2.04], [-1.923, 3.846, -2.04], [-3.846, 7.693, -0.68], [0.0, 3.846, -0.68], [-3.846, 3.846, -0.68], [-7.693, 7.693, -0.68], [3.846, 3.846, -0.68], [-7.693, 5.77, 0.68], [0.0, 5.77, 0.68], [-3.846, 5.77, 0.68], [-7.693, 9.616, 0.68], [0.0, 1.923, 0.68], [-1.923, 5.77, 2.04], [1.923, 1.923, 2.04], [-1.923, 1.923, 2.04], [-5.77, 5.77, 2.04], [-5.77, 9.616, 2.04], [-1.923, 7.693, 3.4], [1.923, 3.846, 3.4], [-1.923, 3.846, 3.4], [-5.77, 7.693, 3.4], [-9.616, 7.693, 3.4], [0.0, 3.846, 4.76], [-7.693, 7.693, 4.76], [3.846, 3.846, 4.76], [-3.846, 3.846, 4.76], [-3.846, 7.693, 4.76], [-0.008, 5.752, 6.106], [-7.726, 9.602, 6.073], [0.018, 1.948, 6.093], [-3.876, 5.76, 6.193], [-7.649, 5.75, 6.136], [-5.793, 9.548, 7.385], [-1.906, 1.893, 7.406], [1.942, 2.144, 7.457], [-1.897, 5.808, 7.524], [-5.818, 5.698, 7.688], [-9.64, 7.784, 8.527], [-2.022, 3.804, 8.716], [-5.458, 7.74, 9.007], [2.255, 4.086, 9.048], [-1.914, 7.539, 9.152], [-7.621, 6.938, 9.358], [-7.452, 9.851, 9.883], [-3.653, 4.003, 10.442], [0.874, 5.394, 10.68], [-3.894, 6.989, 10.65], [-0.912, 3.457, 10.718], [1.516, 2.67, 10.899], [-9.422, 8.014, 10.923], [-4.724, 9.326, 10.958], [-1.617, 6.043, 11.793], [-0.52, 0.908, 11.856], [-6.772, 7.408, 11.914], [-4.715, 5.219, 12.447], [-6.217, 10.272, 12.64], [0.488, 3.992, 12.739], [-2.529, 3.123, 12.991], [-3.767, 8.171, 13.12], [-8.989, 9.489, 13.217], [-3.173, 5.628, 14.564], [-5.093, 3.701, 14.59], [-5.75, 6.268, 14.583], [-8.314, 6.893, 14.639], [-0.654, 5.022, 14.656], [-10.9, 7.567, 14.671], [-0.03, 2.429, 14.651], [-6.378, 8.8, 14.676], [1.953, 4.386, 14.687], [-8.95, 9.439, 16.237], [-3.822, 8.189, 16.229], [-2.569, 3.08, 16.186], [-6.814, 7.304, 16.732], [-1.714, 6.068, 16.715], [-0.421, 0.937, 16.728], [-5.976, 10.317, 17.243], [-4.682, 5.2, 17.186], [0.441, 3.942, 17.213], [-7.217, 5.819, 18.838], [-2.123, 4.568, 18.818], [2.998, 3.276, 18.764], [-7.874, 8.36, 18.833], [-2.736, 7.107, 18.845], [-1.495, 2.013, 18.771], [-5.322, 7.724, 18.824], [-0.209, 6.481, 18.825], [1.079, 1.345, 18.764], [-5.958, 10.271, 20.329], [-4.649, 5.214, 20.342], [0.42, 3.913, 20.32], [-3.823, 8.177, 20.877], [-2.51, 3.053, 20.872], [-9.015, 9.498, 20.809]]}}, {"contact_face": "(311)", "contact_strains_percent": [4.8, -5.2], "area_angstrom2": 44.4, "formula": "Si46Zn23Zr16", "electron_barrier_eV": 0.44, "hole_barrier_eV": 0.67, "interface_energy_J_per_m2": 0.19, "rough_electron_barriers_at_the_semiconductors_upper_and_lower_faces_from_the_field_in_its_middle_eV": [0.3, 0.59], "depth_of_the_deepest_atom_whose_bonding_differs_from_the_bulks_angstrom": 4.4, "k_mesh": [6, 4, 1], "largest_force_eV_per_angstrom": 0.156, "relaxation_settled": true, "thickest_mixed_layer_angstrom": 2.0, "contact_atoms": 39, "contact_atoms_over_3.6_angstrom_from_the_semiconductors": 21, "structure_from_the_learned_potential": {"lattice_angstrom": [[3.846, 3.846, 0.0], [-7.693, 3.846, 0.0], [-0.081, -1.006, 34.773]], "species": ["Zr", "Zn", "Zn", "Zn", "Zr", "Zn", "Zr", "Zn", "Zn", "Zn", "Zr", "Si", "Si", "Si", "Si", "Zr", "Zr", "Si", "Si", "Si", "Si", "Si", "Si", "Si", "Si", "Si", "Si", "Si", "Si", "Si", "Si", "Si", "Si", "Si", "Si", "Si", "Si", "Si", "Si", "Si", "Si", "Si", "Si", "Si", "Si", "Si", "Si", "Si", "Si", "Si", "Si", "Si", "Si", "Si", "Si", "Zr", "Zr", "Si", "Si", "Si", "Si", "Zr", "Zn", "Zr", "Zn", "Zn", "Zn", "Zr", "Zn", "Zn", "Zn", "Zr", "Zn", "Zr", "Zn", "Zn", "Zn", "Zr", "Zn", "Zr", "Zn", "Zn", "Zn", "Zr", "Zn"], "cartesian_positions_angstrom": [[-2.074, 6.965, -14.392], [0.704, 6.062, -14.052], [-5.105, 6.109, -14.08], [-1.178, 4.178, -14.035], [3.525, 5.249, -13.782], [-3.509, 4.513, -13.132], [1.116, 3.784, -11.909], [-5.774, 4.801, -11.814], [-3.763, 6.81, -12.057], [-1.992, 2.983, -11.887], [-1.1, 5.973, -11.448], [3.414, 5.224, -11.02], [-3.516, 4.507, -10.472], [-6.328, 6.048, -9.232], [-0.711, 3.642, -9.814], [1.186, 5.627, -9.265], [-3.812, 7.14, -9.209], [-1.489, 5.866, -8.688], [-1.901, 3.846, -7.518], [-5.705, 4.127, -7.566], [1.901, 3.818, -7.387], [-3.838, 3.872, -6.147], [3.912, 3.834, -6.141], [-0.034, 3.834, -6.094], [-3.846, 5.77, -4.76], [0.0, 1.923, -4.76], [0.0, 5.77, -4.76], [-1.923, 1.923, -3.4], [-1.923, 5.77, -3.4], [1.923, 1.923, -3.4], [-1.923, 3.846, -2.04], [-5.77, 3.846, -2.04], [1.923, 3.846, -2.04], [3.846, 3.846, -0.68], [0.0, 3.846, -0.68], [-3.846, 3.846, -0.68], [0.0, 1.923, 0.68], [0.0, 5.77, 0.68], [-3.846, 5.77, 0.68], [-1.923, 5.77, 2.04], [1.923, 1.923, 2.04], [-1.923, 1.923, 2.04], [-5.77, 3.846, 3.4], [1.923, 3.846, 3.4], [-1.923, 3.846, 3.4], [0.0, 3.846, 4.76], [-3.846, 3.846, 4.76], [0.0, 0.0, 4.76], [0.002, 5.751, 6.101], [-3.845, 5.775, 6.126], [0.059, 1.941, 6.147], [-1.932, 2.715, 7.232], [-1.94, 5.141, 7.317], [-5.671, 5.751, 7.572], [-5.873, 3.694, 8.741], [-0.131, 1.853, 9.108], [0.052, 5.719, 9.119], [-2.029, 3.92, 9.537], [2.069, 3.592, 9.6], [-4.33, 4.415, 10.477], [-0.062, 3.826, 11.096], [-3.168, 6.915, 11.194], [1.504, 2.124, 11.666], [-1.527, 1.468, 11.913], [-0.488, 6.135, 12.004], [-2.295, 4.331, 12.14], [-4.645, 4.58, 13.088], [-0.059, 3.878, 13.816], [0.74, 1.079, 13.944], [-3.055, 2.973, 14.1], [2.709, 3.043, 13.924], [-2.197, 6.02, 14.356], [-1.462, 1.416, 15.129], [-4.638, 4.596, 15.988], [0.105, 5.626, 16.278], [-3.761, 7.554, 16.257], [-1.828, 3.699, 16.266], [0.985, 2.808, 16.536], [-2.177, 5.976, 17.37], [-1.479, 1.428, 18.206], [-4.444, 6.325, 18.486], [-0.593, 4.379, 18.471], [-6.366, 4.407, 18.48], [-3.562, 3.513, 18.746], [0.98, 2.831, 19.6]]}, "structure_relaxed_in_r2scan": {"lattice_angstrom": [[3.846, 3.846, 0.0], [-7.693, 3.846, 0.0], [-0.177, -0.917, 34.811]], "species": ["Zr", "Zn", "Zn", "Zn", "Zr", "Zn", "Zr", "Zn", "Zn", "Zn", "Zr", "Si", "Si", "Si", "Si", "Zr", "Zr", "Si", "Si", "Si", "Si", "Si", "Si", "Si", "Si", "Si", "Si", "Si", "Si", "Si", "Si", "Si", "Si", "Si", "Si", "Si", "Si", "Si", "Si", "Si", "Si", "Si", "Si", "Si", "Si", "Si", "Si", "Si", "Si", "Si", "Si", "Si", "Si", "Si", "Si", "Zr", "Zr", "Si", "Si", "Si", "Si", "Zr", "Zn", "Zr", "Zn", "Zn", "Zn", "Zr", "Zn", "Zn", "Zn", "Zr", "Zn", "Zr", "Zn", "Zn", "Zn", "Zr", "Zn", "Zr", "Zn", "Zn", "Zn", "Zr", "Zn"], "cartesian_positions_angstrom": [[-2.073, 6.921, -14.482], [0.738, 6.021, -14.08], [-5.047, 6.058, -14.161], [-1.114, 4.129, -14.034], [3.549, 5.222, -13.839], [-3.457, 4.471, -13.201], [1.195, 3.758, -11.949], [-5.766, 4.732, -11.998], [-3.728, 6.756, -12.096], [-1.951, 2.988, -11.849], [-1.076, 5.95, -11.462], [3.462, 5.181, -11.053], [-3.646, 4.526, -10.588], [-6.283, 5.854, -9.296], [-0.522, 3.647, -9.798], [1.346, 5.684, -9.249], [-3.786, 7.04, -9.209], [-1.343, 5.886, -8.679], [-1.9, 3.904, -7.513], [-5.728, 4.078, -7.512], [1.854, 3.686, -7.464], [-3.819, 3.892, -6.14], [3.85, 3.816, -6.151], [-0.037, 3.826, -6.093], [-3.846, 5.77, -4.76], [0.0, 1.923, -4.76], [0.0, 5.77, -4.76], [-1.923, 1.923, -3.4], [-1.923, 5.77, -3.4], [1.923, 1.923, -3.4], [-1.923, 3.846, -2.04], [-5.77, 3.846, -2.04], [1.923, 3.846, -2.04], [3.846, 3.846, -0.68], [0.0, 3.846, -0.68], [-3.846, 3.846, -0.68], [0.0, 1.923, 0.68], [0.0, 5.77, 0.68], [-3.846, 5.77, 0.68], [-1.923, 5.77, 2.04], [1.923, 1.923, 2.04], [-1.923, 1.923, 2.04], [-5.77, 3.846, 3.4], [1.923, 3.846, 3.4], [-1.923, 3.846, 3.4], [0.0, 3.846, 4.76], [-3.846, 3.846, 4.76], [0.0, 0.0, 4.76], [0.004, 5.746, 6.101], [-3.827, 5.78, 6.123], [0.072, 1.934, 6.138], [-1.917, 2.726, 7.205], [-1.935, 5.129, 7.333], [-5.648, 5.777, 7.568], [-5.856, 3.682, 8.68], [-0.125, 1.804, 9.072], [0.06, 5.721, 9.058], [-1.984, 3.868, 9.486], [2.034, 3.593, 9.472], [-4.324, 4.391, 10.419], [-0.052, 3.832, 11.017], [-3.229, 6.94, 11.104], [1.487, 2.115, 11.588], [-1.552, 1.487, 11.847], [-0.499, 6.143, 11.96], [-2.319, 4.356, 12.065], [-4.676, 4.578, 13.014], [-0.068, 3.854, 13.768], [0.716, 1.074, 13.885], [-3.088, 2.991, 14.054], [2.706, 3.04, 13.846], [-2.2, 6.007, 14.306], [-1.505, 1.418, 15.066], [-4.69, 4.629, 15.916], [0.073, 5.642, 16.24], [-3.803, 7.578, 16.205], [-1.87, 3.706, 16.231], [0.929, 2.827, 16.529], [-2.232, 5.995, 17.319], [-1.543, 1.454, 18.204], [-4.511, 6.354, 18.442], [-0.647, 4.423, 18.459], [-6.427, 4.441, 18.441], [-3.624, 3.534, 18.692], [0.92, 2.872, 19.599]]}}, {"contact_face": "(100)", "contact_strains_percent": [4.8, 4.8], "area_angstrom2": 59.2, "formula": "Si64Zn28Zr20", "electron_barrier_eV": 0.01, "hole_barrier_eV": 1.11, "interface_energy_J_per_m2": 0.14, "k_mesh": [4, 4, 1], "largest_force_eV_per_angstrom": 0.033, "relaxation_settled": true, "thickest_mixed_layer_angstrom": 0.0, "contact_atoms": 48, "contact_atoms_over_3.6_angstrom_from_the_semiconductors": 28, "structure_from_the_learned_potential": {"lattice_angstrom": [[7.693, 0.0, 0.0], [0.0, 7.693, 0.0], [1.906, -0.006, 35.592]], "species": ["Zn", "Zn", "Zn", "Zn", "Zr", "Zr", "Zn", "Zn", "Zn", "Zn", "Zr", "Zr", "Zr", "Zr", "Si", "Si", "Si", "Si", "Si", "Si", "Si", "Si", "Si", "Si", "Si", "Si", "Si", "Si", "Si", "Si", "Si", "Si", "Si", "Si", "Si", "Si", "Si", "Si", "Si", "Si", "Si", "Si", "Si", "Si", "Si", "Si", "Si", "Si", "Si", "Si", "Si", "Si", "Si", "Si", "Si", "Si", "Si", "Si", "Si", "Si", "Si", "Si", "Si", "Si", "Si", "Si", "Si", "Si", "Si", "Si", "Si", "Si", "Si", "Si", "Si", "Si", "Si", "Si", "Zr", "Zr", "Zr", "Zr", "Zn", "Zn", "Zn", "Zn", "Zr", "Zr", "Zn", "Zn", "Zn", "Zn", "Zr", "Zr", "Zn", "Zn", "Zn", "Zn", "Zr", "Zr", "Zn", "Zn", "Zn", "Zn", "Zr", "Zr", "Zn", "Zn", "Zn", "Zn", "Zr", "Zr"], "cartesian_positions_angstrom": [[2.86, 4.759, -14.251], [6.706, 0.913, -14.251], [4.853, 6.804, -14.252], [1.007, 2.958, -14.252], [7.7, 5.785, -13.171], [3.854, 1.939, -13.171], [6.73, 2.868, -12.731], [2.884, 6.714, -12.731], [0.983, 1.006, -12.729], [4.83, 4.853, -12.729], [5.776, 7.706, -11.348], [1.93, 3.86, -11.348], [1.923, 0.005, -10.458], [5.77, 3.851, -10.458], [3.848, 1.929, -10.396], [7.695, 5.776, -10.396], [3.855, 5.783, -10.404], [7.702, 1.936, -10.404], [5.752, 1.8, -8.852], [1.905, 5.647, -8.852], [5.8, 5.897, -8.851], [1.954, 2.05, -8.851], [5.772, 3.845, -7.537], [1.925, 7.691, -7.537], [1.927, 3.847, -7.392], [5.773, 7.694, -7.392], [3.884, 3.848, -6.123], [3.814, 0.0, -6.124], [-0.032, 3.847, -6.124], [0.037, 0.001, -6.123], [3.846, 5.77, -4.76], [3.846, 1.923, -4.76], [0.0, 5.77, -4.76], [0.0, 1.923, -4.76], [5.77, 1.923, -3.4], [5.77, 5.77, -3.4], [1.923, 1.923, -3.4], [1.923, 5.77, -3.4], [5.77, 3.846, -2.04], [5.77, 7.693, -2.04], [1.923, 3.846, -2.04], [1.923, 7.693, -2.04], [0.0, 0.0, -0.68], [0.0, 3.846, -0.68], [3.846, 0.0, -0.68], [3.846, 3.846, -0.68], [0.0, 1.923, 0.68], [0.0, 5.77, 0.68], [3.846, 1.923, 0.68], [3.846, 5.77, 0.68], [1.923, 5.77, 2.04], [1.923, 1.923, 2.04], [5.77, 5.77, 2.04], [5.77, 1.923, 2.04], [1.923, 7.693, 3.4], [1.923, 3.846, 3.4], [5.77, 7.693, 3.4], [5.77, 3.846, 3.4], [3.846, 3.846, 4.76], [3.846, 0.0, 4.76], [0.0, 3.846, 4.76], [0.0, 0.0, 4.76], [3.81, 5.769, 6.124], [3.881, 1.924, 6.123], [7.726, 5.77, 6.123], [7.656, 1.922, 6.124], [5.768, 5.766, 7.388], [1.922, 1.92, 7.388], [5.767, 1.918, 7.535], [1.921, 5.765, 7.535], [5.791, 3.965, 8.842], [1.944, 0.119, 8.842], [5.742, 7.564, 8.845], [1.896, 3.717, 8.845], [3.841, 3.847, 10.392], [7.687, 0.0, 10.392], [3.838, 7.691, 10.39], [7.685, 3.844, 10.39], [1.917, 5.768, 10.455], [5.763, 1.921, 10.455], [5.758, 5.768, 11.338], [1.911, 1.921, 11.338], [0.962, 6.762, 12.721], [4.809, 2.917, 12.722], [2.867, 4.78, 12.728], [6.714, 0.935, 12.728], [3.838, 7.695, 13.162], [7.685, 3.849, 13.162], [6.686, 6.673, 14.248], [2.839, 2.827, 14.248], [0.991, 1.022, 14.248], [4.836, 4.869, 14.249], [1.915, 5.776, 15.157], [5.761, 1.929, 15.157], [4.789, 6.75, 15.996], [0.943, 2.903, 15.996], [2.889, 0.948, 15.996], [6.735, 4.794, 15.996], [3.838, 3.852, 16.9], [7.684, 0.006, 16.9], [2.876, 6.737, 17.792], [6.723, 2.89, 17.792], [4.801, 0.966, 17.796], [0.955, 4.812, 17.796], [5.762, 5.775, 18.688], [1.915, 1.928, 18.688], [0.965, 6.719, 19.592], [4.811, 2.873, 19.592], [6.714, 0.985, 19.593], [2.867, 4.832, 19.593], [7.687, 3.854, 20.431], [3.841, 0.008, 20.431]]}, "structure_relaxed_in_r2scan": {"lattice_angstrom": [[7.693, 0.0, 0.0], [0.0, 7.693, 0.0], [1.907, -0.003, 35.619]], "species": ["Zn", "Zn", "Zn", "Zn", "Zr", "Zr", "Zn", "Zn", "Zn", "Zn", "Zr", "Zr", "Zr", "Zr", "Si", "Si", "Si", "Si", "Si", "Si", "Si", "Si", "Si", "Si", "Si", "Si", "Si", "Si", "Si", "Si", "Si", "Si", "Si", "Si", "Si", "Si", "Si", "Si", "Si", "Si", "Si", "Si", "Si", "Si", "Si", "Si", "Si", "Si", "Si", "Si", "Si", "Si", "Si", "Si", "Si", "Si", "Si", "Si", "Si", "Si", "Si", "Si", "Si", "Si", "Si", "Si", "Si", "Si", "Si", "Si", "Si", "Si", "Si", "Si", "Si", "Si", "Si", "Si", "Zr", "Zr", "Zr", "Zr", "Zn", "Zn", "Zn", "Zn", "Zr", "Zr", "Zn", "Zn", "Zn", "Zn", "Zr", "Zr", "Zn", "Zn", "Zn", "Zn", "Zr", "Zr", "Zn", "Zn", "Zn", "Zn", "Zr", "Zr", "Zn", "Zn", "Zn", "Zn", "Zr", "Zr"], "cartesian_positions_angstrom": [[2.872, 4.741, -14.262], [6.718, 0.894, -14.262], [4.841, 6.815, -14.262], [0.994, 2.968, -14.262], [7.703, 5.779, -13.186], [3.856, 1.932, -13.186], [6.719, 2.84, -12.742], [2.873, 6.687, -12.742], [0.995, 1.024, -12.74], [4.842, 4.871, -12.74], [5.775, 7.697, -11.332], [1.928, 3.851, -11.332], [1.924, -0.001, -10.485], [5.771, 3.846, -10.485], [3.848, 1.924, -10.415], [7.694, 5.77, -10.415], [3.852, 5.772, -10.447], [7.698, 1.926, -10.447], [5.745, 1.822, -8.838], [1.899, 5.668, -8.838], [5.801, 5.87, -8.839], [1.954, 2.023, -8.839], [5.771, 3.844, -7.527], [1.925, 7.691, -7.527], [1.924, 3.845, -7.419], [5.771, 7.691, -7.419], [3.882, 3.849, -6.125], [3.814, -0.003, -6.124], [-0.032, 3.844, -6.124], [0.035, 0.003, -6.125], [3.846, 5.77, -4.76], [3.846, 1.923, -4.76], [0.0, 5.77, -4.76], [0.0, 1.923, -4.76], [5.77, 1.923, -3.4], [5.77, 5.77, -3.4], [1.923, 1.923, -3.4], [1.923, 5.77, -3.4], [5.77, 3.846, -2.04], [5.77, 7.693, -2.04], [1.923, 3.846, -2.04], [1.923, 7.693, -2.04], [0.0, 0.0, -0.68], [0.0, 3.846, -0.68], [3.846, 0.0, -0.68], [3.846, 3.846, -0.68], [0.0, 1.923, 0.68], [0.0, 5.77, 0.68], [3.846, 1.923, 0.68], [3.846, 5.77, 0.68], [1.923, 5.77, 2.04], [1.923, 1.923, 2.04], [5.77, 5.77, 2.04], [5.77, 1.923, 2.04], [1.923, 7.693, 3.4], [1.923, 3.846, 3.4], [5.77, 7.693, 3.4], [5.77, 3.846, 3.4], [3.846, 3.846, 4.76], [3.846, 0.0, 4.76], [0.0, 3.846, 4.76], [0.0, 0.0, 4.76], [3.81, 5.767, 6.124], [3.879, 1.926, 6.123], [7.726, 5.772, 6.123], [7.657, 1.921, 6.124], [5.768, 5.768, 7.416], [1.922, 1.922, 7.416], [5.767, 1.922, 7.526], [1.921, 5.768, 7.526], [5.794, 3.946, 8.834], [1.948, 0.1, 8.834], [5.737, 7.591, 8.835], [1.891, 3.744, 8.835], [3.842, 3.847, 10.441], [7.689, 0.0, 10.441], [3.841, 7.691, 10.409], [7.688, 3.845, 10.409], [1.918, 5.768, 10.48], [5.764, 1.922, 10.481], [5.763, 5.769, 11.323], [1.916, 1.923, 11.323], [0.978, 6.787, 12.733], [4.824, 2.94, 12.733], [2.857, 4.756, 12.735], [6.704, 0.909, 12.735], [3.84, 7.694, 13.177], [7.687, 3.848, 13.177], [6.701, 6.656, 14.253], [2.854, 2.81, 14.253], [0.979, 1.037, 14.254], [4.825, 4.884, 14.255], [1.916, 5.774, 15.174], [5.762, 1.927, 15.174], [4.803, 6.745, 16.016], [0.957, 2.898, 16.016], [2.876, 0.953, 16.017], [6.722, 4.8, 16.017], [3.84, 3.85, 16.922], [7.686, 0.004, 16.922], [2.878, 6.736, 17.804], [6.724, 2.889, 17.804], [4.801, 0.965, 17.804], [0.955, 4.812, 17.804], [5.763, 5.776, 18.686], [1.916, 1.929, 18.686], [0.952, 6.725, 19.591], [4.798, 2.879, 19.591], [6.726, 0.978, 19.591], [2.88, 4.824, 19.591], [7.686, 3.851, 20.434], [3.839, 0.005, 20.434]]}}], "notes_on_the_results": {"notes": ["at electron barriers under 0.11 eV the Fermi level is inside r²SCAN's own conduction band, whose electrons may hold the barrier up", "in 1 of its 3 cells the two crystals have mixed, so the interface isn't abrupt: the barrier there is that of the mixed layer found, and not of the contact's own crystal and face, and the interface energy includes the heat of that reaction, as far as this thin cell and short search let it go", "the search could add or remove atoms at the chemical potentials given, as if from a reservoir, and the interface energy includes what that gained; had the two crystals been their only source, with pure elements left over, the same cells would give 0.55 J/m², or less if those elements reacted in turn"]}, "run_times": ["structure search with the learned potential PET-MAD, 3 runs (85 to 143 atoms): 626 to 746 s each on 16 vCPUs (AMD EPYC, Intel Xeon).", "r²SCAN relaxation in our DFT code, 3 runs (85 to 143 atoms): 59 to 130 s each on 16 vCPUs (AMD EPYC).", "r²SCAN single point in our DFT code (143 atoms): 1,020 s on 16 vCPUs (AMD EPYC).", "r²SCAN single point in our DFT code, 2 runs (85 to 112 atoms): 86 to 87 s each on 16 vCPUs (AMD EPYC, Intel Xeon)."]}